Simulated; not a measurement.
{"defect": "Ta in place of Hf", "place": "0.8 Å into the amorphous HfO₂ from interface 1, amorphous InGaZn₄O₇ under amorphous HfO₂", "stack": "amorphous HfO₂ on amorphous InGaZn₄O₇", "series": ["an impurity on one Hf site of amorphous HfO₂ (at atom Hf175) in a stack of amorphous HfO₂ on amorphous InGaZn₄O₇, by its element"], "model": "The clean cell has 263 atoms and is 11.0 × 11.0 Å in the plane. It repeats 14 Å of amorphous InGaZn₄O₇ and 12 Å of amorphous HfO₂, with no vacuum. The periodic stack has 14 Å of amorphous InGaZn₄O₇ and 12 Å of amorphous HfO₂, with two abrupt interfaces and no hydrogen. Both glasses were melted and quenched together, with walls to keep their cations from mixing, on the learned potential NEP89, and then annealed on the learned potential PET-MAD, while a restraint kept the layers from polarising along the normal. This one was chosen from 10 that r²SCAN relaxed, by their energies, gaps, built-in fields and odd coordinations. r²SCAN aged it by keeping whichever of 560 local disturbances lowered it, and relaxed its atoms and its period at a fixed area. It is one model of many possible local structures.", "method": "Plane-wave PAW DFT in our DFT code, with waves that fade out about a cutoff of 510 eV and end at 561, the one k-point (¼, ¼, ¼) and 0.01 eV of Gaussian smearing. The meta-GGA r²SCAN and the screened hybrid HSE06 each relaxed all the atoms, at a fixed lattice. The learned potential PET-MAD, which knows no charge, relaxed 42 starts near this site and proposed 6 forms. Rough neutral single points, and then the relaxed states' orbitals, suggested which charges could be stable with the Fermi level between about 0.0 and 4.1 eV on HSE06's scale below. No charge past ±4 was tried, nor past ±2 in a cell that differs from the clean one only by an O atom or an added H. r²SCAN relaxed the likeliest forms, and some that were built by rule, with the charge +1 or 0. In each charge that it held, it also relaxed any new form among the lowest two that another learned potential found from those forms and 32 or more distortions. That search had two rounds, whose starts and forms are counted together, repeats included. The second had more and other distortions, and handed up to twice as many forms to r²SCAN. HSE06 relaxed the lowest of them and further starts, with the charge +1 or 0. Each charge's lowest state was then solved again, in every functional, with a free spin and a search for lower electronic states. A charge counts only if it stays at the defect. Its periodic images are removed by this study's own solution of Komsa and Pasquarello's model, with a Gaussian charge and a fitted dipole between layers of calculated permittivity, lined up at the far atoms. As a check, HSE06 relaxed each state again in a cell of twice the area, without that search. A layer's band edges are calculated apart, in the same functional on a k-mesh, and lined up by the potential at its inner atoms. They are the bulk material's, and lack a thin layer's confinement, though a monolayer's are those of the lone sheet. A crystal's have r²SCAN's shift from spin–orbit coupling, which nothing else has, and a glass's lie in the tails of its bands. No energy has vibrations or temperature.", "known_errors": "Against 10 measured levels of dangling bonds at Si and SiC under SiO₂, HSE06 was 0.58 eV off on average (28% of the gap). That failed our check, as it did no better between like cases than predicting no change. On Si its +1/0 levels were on average 0.31 eV too low (28%), and its 0/−1 levels 0.13 eV too high (12%). On SiC those of a C adatom over a second-layer C, which may not be the measured centre, were 2.01 eV too high (62%). Against 46 measured levels of main-group defects in bulk crystals, placed in the middle of such stacks' channels, HSE06 gave a value for 43, and was 0.13 eV off on average (7% of the gap). That missed our marks, but beat predicting no change between like cases. Against 24 measured levels of transition metals placed likewise, HSE06 was 0.18 eV off on average (13% of the gap). That passed our check. Against 9 measured levels in insulators, which are less surely assigned, HSE06 gave a value for 7, and was 0.54 eV off on average (8% of the insulator's calculated gap), mostly too low. That missed our marks, but beat predicting no change between like cases. Against 36 measured valence offsets at insulators, HSE06 was 0.73 eV off on average (36% of their size), mostly too low. That missed our marks, but beat predicting no change between like cases. HSE06's isotropic hyperfine couplings were a median of 22% from 9 measured ones. That missed our marks, but beat predicting no change between like cases. A 4×4 k-mesh moved r²SCAN's formation energies of seven defects by up to 0.03 eV (about 1%) in a stack on Si that is 12 Å wide, and a Si vacancy's by 0.18 eV (about 5%) in one of 11 Å. The search for forms had one round unless the method says two, and it can miss a lower one, above all in a glass. After one round, a harder search put some charge over 0.1 eV lower in r²SCAN in 18 of 70 random defects, by 0.55 eV on average (19% of those formation energies) and up to 1.3. After two, a third round did so in 8 of 50 others, by 0.47 eV on average (23% of those formation energies) and up to 1.0. A state with fewer than two unpaired electrons had our DFT code's light search for lower electronic states, and its standard one lowered none of 180 such states. In 139 defects, VASP's r²SCAN levels on the same structures differed by 0.02 eV on average (0.8% of the first layer's HSE06 gap).", "notes": ["In HSE06 these atoms have left their sites in the clean stack, by up to 1.9 Å: in charge +1, O70, O115 and O139. The energies and levels of such a charge include that rearrangement.", "In HSE06's charge +1 the stack has rebonded well beyond the defect, and an atom over 5 Å away has moved by over 1 Å. Its energy and levels include that rearrangement.", "None of the other charges that were tried gave HSE06 a deep level in that range. This cell can't show a shallow level.", "The defect may have further levels in its own layer's wider gap, since a charge whose orbital lies in the bands of amorphous InGaZn₄O₇ can't be kept on it here.", "In HSE06 the valence band of amorphous HfO₂ reaches into the gap of amorphous InGaZn₄O₇, to 0.27 eV, so a level or a Fermi level under that lies in that band."], "conventions": "Edges, levels and orbitals count from each functional's own valence edge of amorphous InGaZn₄O₇, where that layer comes nearest to the defect. A formation energy has the Fermi level there, and exchanges atoms with bcc Ta and hcp Hf. A solid element has its r²SCAN structure, a dense k-mesh, and no spin unless it's Cr, Mn, Fe, Co or Ni. A hybrid's energy for a metal is a doubtful zero, as the program often warned there of an unstable state, and its search lowered Co and Ni by 0.1 to 0.3 eV an atom. Atoms keep their numbers in the clean stack. The near atoms' places count from the defect's centre, with z across the layers. Each is at its periodic image nearest that, so a bond may cross the cell's edge. An IAO charge is an atom's charge in our DFT code's intrinsic atomic orbitals.", "the_site_in_the_clean_stack_in_HSE06": {"atoms": [{"atom": "Hf175", "bonds_angstrom": ["O 1.939", "O 1.977", "O 2.015", "O 2.046", "O 2.187"], "iao_charge": 1.47}]}, "band_edges_eV": {"HSE06": {"amorphous InGaZn₄O₇": {"valence": 0.0, "conduction": 2.47}, "amorphous HfO₂": {"valence": 0.27, "conduction": 5.83}}, "HISS": {"amorphous InGaZn₄O₇": {"valence": 0.0, "conduction": 3.4}, "amorphous HfO₂": {"valence": 0.32, "conduction": 6.67}}, "TASK": {"amorphous InGaZn₄O₇": {"valence": 0.0, "conduction": 2.25}, "amorphous HfO₂": {"valence": 0.09, "conduction": 5.41}}, "r²SCAN": {"amorphous InGaZn₄O₇": {"valence": 0.0, "conduction": 1.32}, "amorphous HfO₂": {"valence": 0.13, "conduction": 4.58}}}, "lowest held charges as the Fermi level rises through the gap of amorphous InGaZn₄O₇": {"HSE06": ["+1"], "HISS": ["+1"], "TASK": ["+1"], "r²SCAN": ["+1"]}, "charge_states": [{"charge": "+1", "formation_energy_eV": {"HSE06": -1.94, "HISS": -2.51, "r²SCAN": -0.96}, "in_HSE06": {"net_spin_moment_mu_B": 0, "atoms": [{"atom": "Ta264", "bonds_angstrom": {"O210": 1.864, "O236": 1.976, "O243": 1.977, "O195": 1.99, "O139": 1.999, "O220": 2.227}, "iao_charge": 1.83}, {"atom": "O70", "bonds_angstrom": {"Hf177": 2.065, "Hf153": 2.105, "Hf157": 2.215}, "bond_angles_degrees": [101.8, 103.0, 146.2], "iao_charge": -0.8, "iao_charge_in_the_clean_stack": -0.83}, {"atom": "Hf151", "bonds_angstrom": {"O263": 1.953, "O255": 1.954, "O211": 2.006, "O260": 2.106, "O207": 2.188}, "iao_charge": 1.5, "iao_charge_in_the_clean_stack": 1.51}, {"atom": "O115", "bonds_angstrom": {"Hf172": 1.98, "Hf158": 2.277, "Hf153": 2.445, "Hf168": 2.543}, "bond_angles_degrees": [84.1, 93.9, 100.9, 122.9, 126.2, 126.9], "iao_charge": -0.79, "iao_charge_in_the_clean_stack": -0.75}, {"atom": "Hf157", "bonds_angstrom": {"O184": 2.053, "O250": 2.067, "O113": 2.093, "O232": 2.105, "O218": 2.154, "O70": 2.215, "O228": 2.32}, "iao_charge": 1.52, "iao_charge_in_the_clean_stack": 1.53}, {"atom": "O139", "bonds_angstrom": {"Ta264": 1.999, "Hf158": 2.1, "Hf168": 2.112}, "bond_angles_degrees": [100.4, 105.4, 139.7], "iao_charge": -0.77, "iao_charge_in_the_clean_stack": -0.82}, {"atom": "Hf172", "bonds_angstrom": {"O115": 1.98, "O262": 2.021, "O71": 2.129, "O200": 2.142, "O187": 2.178, "O251": 2.189}, "iao_charge": 1.5, "iao_charge_in_the_clean_stack": 1.54}, {"atom": "Hf168", "bonds_angstrom": {"O238": 2.027, "O77": 2.042, "O250": 2.104, "O139": 2.112, "O254": 2.125, "O131": 2.216, "O115": 2.543}, "iao_charge": 1.54, "iao_charge_in_the_clean_stack": 1.53}], "new_bonds_angstrom": {"O115–Hf158": 2.28, "O115–Hf168": 2.54, "O139–Ta264": 2.0, "O195–Ta264": 1.99, "O210–Ta264": 1.86, "O220–Ta264": 2.23, "O236–Ta264": 1.98, "O243–Ta264": 1.98}, "broken_bonds_angstrom": {"O70–Hf151": 4.02, "O115–Hf157": 3.45, "O139–Hf172": 3.76, "Hf168–O218": 3.17}, "largest_move_of_a_host_atom_angstrom": {"within 5 Å": 1.87, "beyond": 1.51}, "included_correction_for_periodic_images_eV": -0.03, "near_atoms_angstrom": {"Ta264": [0.0, 0.0, 0.0], "O210": [0.04, -1.84, 0.29], "O236": [-1.05, 1.54, -0.66], "O243": [1.77, 0.46, -0.74], "O195": [1.02, 0.59, 1.6], "O139": [-1.35, 0.09, 1.48], "O220": [-0.18, -0.81, -2.07], "Zn36": [1.56, -0.1, -2.73], "O131": [-2.93, -1.35, -0.12], "Zn37": [-0.05, -2.85, -1.54], "Hf158": [-0.28, -0.38, 3.23], "Zn24": [-0.46, 2.69, -2.21], "O213": [0.8, -1.98, 2.85], "O190": [2.57, -1.79, -1.75], "Zn35": [-1.36, -0.11, -3.38], "Hf150": [2.46, 2.02, 1.85], "Hf145": [-2.75, 2.45, 0.14], "Hf168": [-3.25, -0.69, 1.97], "O77": [-2.02, -1.8, 3.15], "O238": [-3.87, 1.03, 1.09], "O71": [-2.2, 3.24, 1.96], "O115": [-2.2, 0.7, 3.82], "O254": [-4.48, -2.35, 1.48], "Hf172": [-2.46, 2.65, 3.99], "O228": [3.94, -1.31, 3.99], "O250": [-4.8, 0.05, 3.18], "O251": [-0.82, 4.1, 4.14], "O200": [-1.24, 2.04, 5.64], "O262": [-4.4, 3.03, 3.59], "Hf153": [-2.02, 0.06, 6.18], "O184": [-3.21, -1.51, 5.61], "O218": [-4.77, -2.65, 3.95], "Hf157": [-5.05, -0.81, 5.04], "O113": [4.58, 0.51, 5.91], "O70": [-4.02, 0.69, 6.3], "O187": [-3.18, 3.66, 5.78], "O232": [5.0, -2.2, 6.31], "Hf177": [5.47, 1.38, 7.53], "O211": [-3.84, -2.71, 8.35], "O255": [-2.61, -0.68, 9.93], "O207": [4.66, -2.22, 9.08], "O260": [-4.9, 0.64, 9.35], "Hf151": [-4.43, -1.37, 9.72], "O263": [-4.79, -2.55, 11.24]}}, "change of HSE06's formation energy in a cell of twice the area, eV": 0.13, "higher_forms_without_the_electronic_search": {"r²SCAN": [{"eV_higher": 0.36, "net_spin_moment_mu_B": 0, "new_bonds_angstrom": {"O195–Ta264": 1.95, "O210–Ta264": 1.85, "O220–Ta264": 2.13, "O236–Ta264": 1.92, "O243–Ta264": 1.88}}, {"eV_higher": 0.44, "net_spin_moment_mu_B": 0, "new_bonds_angstrom": {"Ga6–O238": 1.98, "Zn31–O104": 2.04, "Zn50–O131": 1.9, "Zn53–O131": 2.28, "O195–Ta264": 1.98, "O210–Ta264": 1.87, "O220–Ta264": 2.07, "O236–Ta264": 1.89, "O243–Ta264": 1.88}, "broken_bonds_angstrom": {"Zn37–O210": 2.59, "Zn50–O104": 2.79, "O131–Hf168": 3.89, "Hf170–O238": 3.82, "Hf181–O251": 2.89}}]}}], "to_add_to_HSE06's_formation_energies_eV": {"with Hf from amorphous HfO₂ that is in equilibrium with the element O": -10.39}, "charges_tried_and_not_held": {"HSE06": {"0": "an electron lay in the stack's own empty states, wholly or in part"}, "r²SCAN": {"0": "an electron lay in the stack's own empty states, wholly or in part"}}, "agreement_of_the_functionals": {"formation_energies_of_one_sign": "1 of 1"}, "run_times": ["r²SCAN relaxation in our DFT code, 9 runs (263 atoms): 108 to 913 s each on 16 vCPUs (AMD EPYC, Intel Xeon, Intel Xeon 6975P-C).", "search of the defect's forms with the learned potential PET-MAD, 2 runs (263 atoms): 214 to 265 s each on 16 vCPUs (AMD EPYC).", "r²SCAN single point with a search for lower states in our DFT code, 3 runs (263 atoms): 173 to 266 s each on 32 vCPUs (AMD EPYC).", "r²SCAN rough single points on the proposed forms in our DFT code (263 atoms): 127 s on 16 vCPUs (AMD EPYC).", "relaxations with a learned potential, and not DFT, 2 runs (263 atoms): 10 to 15 s each on one shared H100.", "HSE06 relaxation in our DFT code, 2 runs (263 to 526 atoms): 42 to 44 s each on one H200.", "HSE06 single point with a search for lower states in our DFT code, 2 runs (263 atoms): 1,211 to 2,273 s each on 32 vCPUs (AMD EPYC, Intel Xeon).", "HSE06 relaxation in our DFT code, 2 runs (263 atoms): 818 to 1,409 s each on 32 vCPUs (Intel Xeon).", "HISS single point with a search for lower states in our DFT code (263 atoms): 84 s on one H100.", "HISS single point with a search for lower states in our DFT code (263 atoms): 1,617 s on 32 vCPUs (AMD EPYC).", "TASK single point with a search for lower states in our DFT code (263 atoms): 20 s on one H100.", "TASK single point with a search for lower states in our DFT code (263 atoms): 174 s on 32 vCPUs (AMD EPYC).", "r²SCAN relaxation in our DFT code (263 atoms): 17 s on one H100.", "HSE06 relaxation in our DFT code (526 atoms): 104 s on one H100."]}